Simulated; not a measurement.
{"formula": "Mg2AsH", "space_group": "P2_1/m", "property": "orbital make-up of the electronic states", "method": {"name": "r²SCAN, with Löwdin's projections of the states", "program": "our DFT code", "known_error": "In our tests on 61 crystals, our DFT code and VASP agreed within 0.05 eV on a centre and 1 point on a share nine times in ten, but another choice of orbitals often changes a share by 10 to 60% of itself, and typically moves a centre by 0.1 eV, or by 0.3 for an early metal's d and 0.7 for a metal's p."}, "notes": ["Our DFT code projects the states on free atoms' orbitals, made orthogonal by Löwdin's method, and our own script averages over energy, so counts and shares are approximate.", "A shell's centre is the mean energy of the middle 80% of its filled states, over all its element's atoms, and its marks are the means around their 10% and 90% points. Its count includes its share of the bonds, so a formally empty shell has one too.", "Energies are from the valence-band top, and states are counted down to −12 eV, or −17 for As 4s and As 4p. A shell may have gaps between its marks, so its centre is a mean and needn't be a level. Weight in a distant band can pull a mark far out, and the centre too.", "The shares of the highest filled and the lowest empty state are means over any states that are degenerate with them. Those within 0.3 eV can differ, since a flatter band nearby can outweigh that state.", "The remaining notes are on the crystal's structure and ground state.", "The gap in r²SCAN is typically 20 to 30% too narrow, by our tests."], "caution": "Some of these results are doubtful; see the notes after them.", "values": {"filled_shells": {"As 4s": {"electrons_per_atom": 1.8, "centre_eV": -9.96, "lower_mark_eV": -10.5, "upper_mark_eV": -8.1}, "As 4p": {"electrons_per_atom": 5.1, "centre_eV": -1.68, "lower_mark_eV": -3.7, "upper_mark_eV": -0.6}, "H 1s": {"electrons_per_atom": 1.7, "centre_eV": -3.44, "lower_mark_eV": -4.5, "upper_mark_eV": -1.4}}, "shares_within_0.3_eV_of_the_valence_band_top_percent": {"As 4p": 96, "H 1s": 1, "the rest": 4}, "shares_within_0.3_eV_of_the_conduction_band_bottom_percent": {"As 4s": 2, "As 4p": 1, "the rest": 96}, "shares_of_the_highest_filled_state_percent": {"As 4p": 98, "the rest": 2}, "shares_of_the_lowest_empty_state_percent": {"As 4s": 1, "the rest": 99}}, "structure": {"cell": {"a": 6.194, "b": 4.147, "c": 7.052, "beta": 111.04}, "sites": [["Mg", "2e", 0.1741, 0.25, 0.1636], ["Mg", "2e", 0.7796, 0.25, 0.3755], ["As", "2e", 0.058, 0.25, 0.7659], ["H", "2e", 0.474, 0.25, 0.3246]], "relaxed_in": "r²SCAN", "starting_structure": "a calculated one from the Alexandria database"}, "ground_state": {"method": "r²SCAN", "program": "our DFT code", "energy_above_hull_meV_per_atom": 68, "magnetic_order": "none"}, "notes_on_the_results": {"notes": ["The rest of the states lies in shells that aren't named, such as most elements' outer s, or in no orbital, as between the atoms. At the conduction-band bottom it is so large that the named shells are a poor description. Most metals' empty p shells aren't projected on, so their neighbours' counts and shares take in part of that weight.", "The remaining notes are on the crystal's structure and ground state.", "The crystal's relaxation moved far from the starting structure."]}, "run_times": {"this_property": ["Our DFT code, r²SCAN single point with density of states (8 atoms, 120 k-points, 1,260-point k-mesh for the density of states): 24 s on 16 vCPUs (Intel Xeon)."]}}